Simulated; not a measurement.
{"formula": "K2PaPuSe4", "space_group": "P2/m", "property": "relaxed structure and formation energy", "method": {"name": "r²SCAN+rVV10", "program": "dft", "known_error": "On compounds of Pa to Cm in our tests, with or without rVV10, it missed over 50 measured formation enthalpies by 0.07 to 0.08 eV per atom and 147 volumes by 2.2% on average."}, "notes": ["A learned potential took the relaxation's first steps, and DFT finished it. No distortion of lower symmetry was looked for, except any that an order of spins or orbitals brings, so the crystal may be unstable against one.", "The values with spin–orbit coupling rest on a further run, with no atom moved and the spins started along c. All the others leave it out. With Pa to Cm we haven't tested the coupling's effect on the formation energy against measurement, and it can differ much between functionals and between programs.", "The hull is built from a list of measured and predicted phases of these elements, in the same method. Most of those were relaxed by a learned potential and then loosely by DFT, which in a few left the potential's cell as it was.", "In our tests the cohesive energies of Th to Cm missed by up to 1 eV per atom.", "The density takes Pu's mass number as 244.", "The states at the Fermi level are averaged over about 0.1 eV.", "A label such as K1 counts that element's sites, in the structure's order.", "The formation energy is relative to bcc K, tetragonal Pa, distorted δ-Pu (not its usual form, antiferromagnetic in r²SCAN+rVV10, unlike the real metal) and trigonal Se.", "Our list of phases has no other structure of this formula, so none was compared.", "Few compounds of Pa have been made, so a missing competing phase is likelier than usual.", "A partly filled 5f shell has several states in r²SCAN, and a calculation can end in one that is up to 0.1 eV per atom above the lowest, with another gap and another ranking of the magnetic orders.", "The moments on protactinium and plutonium are the spins alone, without the orbital moment, which opposes the spin and is usually as large or larger. The real moments on protactinium and plutonium, and their order, may be quite different, or they may vanish. With five 5f electrons plutonium's real moment is about 1 μB at most, and with six it is zero, so a larger spin here doesn't mean a larger real moment.", "Protactinium and plutonium have no stable isotopes, so this crystal is radioactive.", "r²SCAN puts the filled 5f levels of protactinium and plutonium too high and the empty ones too low, which can close a gap, and then makes its magnetic order unreliable.", "r²SCAN+rVV10 can give a metal moments that are too large, or that the real one lacks, and can choose the wrong order."], "caution": "Some of these results are doubtful; see the notes after them.", "values": {"formation_energy_eV_per_atom": -1.71, "energy_above_hull_meV_per_atom": 16, "cohesive_energy_eV_per_atom": 4.61, "band_gap_eV": 0.0, "states_at_fermi_level_per_eV_per_atom": 0.61, "unenhanced_sommerfeld_coefficient_mJ_per_K2_per_mol_of_atoms": 1.43, "density_g_per_cm3": 6.05, "volume_Å3_per_atom": 29.8, "magnetic_order": "ferromagnetic", "kind_of_order_is_decided_in_this_method": false, "net_moment_μB_per_formula_unit": 7.0, "formation_energy_with_spin_orbit_eV_per_atom": -1.692, "band_gap_with_spin_orbit_eV": 0.0, "states_at_fermi_level_with_spin_orbit_per_eV_per_atom": 0.54, "dimensions_of_bonding": 3, "is_polar": false, "nearest_neighbours_Å": {"Pa–Se": 2.9, "Pu–Se": 2.97, "K–Se": 3.25}, "neighbours": {"K1": "6 Se (2 at 3.25 and 4 at 3.26 Å) [KSe₆ octahedron, angles 80 to 100°]", "K2": "6 Se (4 at 3.30 and 2 at 3.32 Å) [KSe₆ octahedron, angles 80 to 100°]", "Pa": "6 Se (2 at 2.90 and 4 at 2.93 Å) [PaSe₆ octahedron, angles 87 to 93°]", "Pu": "6 Se (4 at 2.97 and 2 at 2.98 Å) [PuSe₆ octahedron, angles 86 to 94°]", "Se1": "2 Pa at 2.93 Å, 1 Pu at 2.98 Å and 3 K (1 at 3.25 and 2 at 3.30 Å)", "Se2": "1 Pa at 2.90 Å, 2 Pu at 2.97 Å and 3 K (2 at 3.26 and 1 at 3.32 Å)"}, "lowest_mixture_of_other_formulas": [{"formula": "K2PaSe3", "space_group": "C2/m", "share_of_atoms": 0.75, "formation_energy_eV_per_atom": -1.662, "structure_is_from": "Alexandria"}, {"formula": "PuSe", "space_group": "R-3m", "share_of_atoms": 0.25, "formation_energy_eV_per_atom": -1.914, "structure_is_from": "the Materials Project"}], "energy_above_that_mixture_meV_per_atom": 16}, "structure": {"cell": {"a": 7.384, "b": 4.247, "c": 7.984, "beta": 107.8}, "sites": [["K", "1a", 0, 0, 0], ["K", "1e", 0.5, 0.5, 0], ["Pa", "1f", 0, 0.5, 0.5], ["Pu", "1g", 0.5, 0, 0.5], ["Se", "2m", 0.2321, 0, 0.713], ["Se", "2n", 0.2547, 0.5, 0.2862]], "relaxed_in": "r²SCAN+rVV10", "before_relaxation": {"source": "a calculated one from the Alexandria database", "space_group": "P2/m", "cell": {"a": 7.367, "b": 4.234, "c": 8.1, "beta": 107.38}, "sites": [["K", "1a", 0, 0, 0], ["K", "1e", 0.5, 0.5, 0], ["Pa", "1f", 0, 0.5, 0.5], ["Pu", "1g", 0.5, 0, 0.5], ["Se", "2m", 0.2303, 0, 0.7086], ["Se", "2n", 0.2558, 0.5, 0.2921]]}}, "notes_on_the_results": {"notes": ["Through its 6 Se, Pa shares edges with 2 Pa and 4 Pu. Through its 6 Se, Pu shares edges with 4 Pa and 2 Pu. That count leaves out K.", "The magnetic order is undecided, since the lowest states are too close to rank with confidence."]}, "run_times": {"relaxation_and_ground_state": ["The learned potential PET-OMat, first guess at the structure, which DFT may not use (8 atoms): 7 s on 4 vCPUs (AMD EPYC).", "r²SCAN+rVV10 single point (8 atoms, 36 k-points, spin-polarised): 56 s on 4 vCPUs (AMD EPYC).", "r²SCAN+rVV10 single point, 22 runs (spin-polarised): from 37 s (8 atoms, 240 k-points, light settings) to 8.7 min (32 atoms, 108 k-points) on 16 vCPUs, summing to 46 min.", "r²SCAN+rVV10 relaxation (8 atoms, 168 k-points, spin-polarised, 6 steps): 3.2 min on 16 vCPUs (Intel Xeon).", "r²SCAN+rVV10 single point with band energies, 2 runs (8 atoms, 432 k-points, spin-polarised): 3.5 min (bands at 272 k-points) and 3.7 min (bands at 5 k-points) on 16 vCPUs (Intel Xeon).", "r²SCAN+rVV10 single point with density of states (8 atoms, 80 k-points, 640-point k-mesh for the density of states, spin-polarised): 63 s on 16 vCPUs (Intel Xeon).", "r²SCAN+rVV10+SOC single point with density of states (8 atoms, 80 k-points, 640-point k-mesh for the density of states): 5.4 min on 16 vCPUs (Intel Xeon).", "Together these used 17 vCPU-hours."]}}